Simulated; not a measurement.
{"formula": "C5H11GdO8", "space_group": "P2_1/m", "property": "magnetic ground state among collinear orders", "method": {"name": "r²SCAN+rVV10", "program": "dft", "known_error": "On compounds whose moments are Gd's in our tests, it told rightly whether a magnet has a net moment or is an antiferromagnet in 74 of 88, and gave a net moment to 14 of the 68 antiferromagnets. Its competing phases and elements may have used one too. Put on one zero, their energies agreed within 0.13 meV per atom in nine of ten, but about one magnetic run in fifty ended in another state."}, "notes": ["The moments are spins alone, and a site's is that within a sphere whose radius is about 0.4 of its atom's shortest bond.", "The gap in r²SCAN+rVV10 is typically 20 to 30% too narrow, by our tests."], "caution": "Some of these results are doubtful; see the notes after them.", "structure": {"cell": {"a": 7.668, "b": 6.57, "c": 9.851, "beta": 109.73}, "sites": [["Gd", "2e", -0.0088, 0.25, 0.2507], ["H", "2e", 0.3922, 0.25, 0.9645], ["H", "2e", 0.4132, 0.25, 0.74], ["H", "2e", 0.8918, 0.25, 0.7213], ["H", "4f", 0.2193, 0.6283, 0.5536], ["H", "4f", 0.21, 0.6283, 0.0563], ["H", "4f", 0.4567, 0.6135, 0.3478], ["H", "4f", 0.4743, 0.6138, 0.8805], ["C", "2e", 0.0448, 0.25, 0.7574], ["C", "2e", 0.2783, 0.25, 0.1306], ["C", "2e", 0.293, 0.25, 0.5148], ["C", "2e", 0.4425, 0.25, 0.0823], ["C", "2e", 0.4607, 0.25, 0.6471], ["O", "2e", 0.7987, 0.25, 0.3939], ["O", "2e", 0.8037, 0.25, 0.0053], ["O", "4f", 0.1266, 0.0813, 0.7769], ["O", "4f", 0.207, 0.0834, 0.1519], ["O", "4f", 0.2201, 0.0835, 0.457]], "relaxed_in": "r²SCAN+rVV10", "starting_structure": "a measured one from the Crystallography Open Database"}, "values": {"magnetic_order": "ferromagnetic", "kind_of_order_is_decided_in_this_method": false, "net_moment_μB_per_formula_unit": 7.0, "magnetisation_T": 0.35, "site_moments_μB": {"Gd": 6.88}, "list_of_orders": [{"order": "spins opposed in half of the Gd–Gd pairs at 5.87 Å, half at 5.97 Å and none at 7.67 Å", "energy_meV_per_magnetic_atom": -0.1}, {"order": "spins opposed in half of the Gd–Gd pairs at 5.87 Å, half at 5.97 Å and all at 7.67 Å", "energy_meV_per_magnetic_atom": -0.1}, {"order": "spins opposed in all of the Gd–Gd pairs at 5.87 Å, all at 5.97 Å and none at 7.67 Å", "energy_meV_per_magnetic_atom": 0.0}, {"order": "spins opposed in all of the Gd–Gd pairs at 5.87 Å, all at 5.97 Å and all at 7.67 Å", "energy_meV_per_magnetic_atom": 0.0}, {"order": "parallel spins", "energy_meV_per_magnetic_atom": 0}]}, "ground_state": {"method": "r²SCAN+rVV10", "program": "dft", "energy_above_hull_meV_per_atom": 74}, "notes_on_the_results": {"notes": ["By their coarse meshes of k-points, the list's energies can be several meV off.", "The lowest orders that were compared lie within 1 meV per magnetic atom of each other, so in this method the crystal would order only below about 10 K, if at all, unless other pairs of spins couple more strongly.", "Its volume ends 5% smaller than in the measured structure from which it began. The calculation leaves out thermal and zero-point expansion.", "The magnetic order is undecided, since the lowest states are too close to rank with confidence. One of them has opposed spins and no net moment, and the values are for another.", "This is the lowest state found from ten collinear starts. The list's distances and energies, per Gd, are from rougher runs with fewer k-points, on the structure relaxed from parallel spins. The differences below zero are too small for those runs to tell, and weren't followed up. In the rougher runs, an opposed order at −0.1 meV per Gd has a gap in r²SCAN+rVV10 that is 0.07 eV wider than parallel spins'. The list leaves out further states, from 0.0 up."]}}